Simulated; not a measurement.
{"formula": "CrIr5P", "space_group": "P4/mmm", "property": "plasma frequency and Fermi velocity", "method": {"name": "r²SCAN", "program": "The DFT code and BoltzTraP2 26.3.1", "known_error": "In our tests on 28 metals, its plasma frequencies missed the measured ones by 13% in the median and were mostly too high, most of all in the magnets Fe and FeSn, at 1.7 and 2.6 times the measured."}, "notes": ["BoltzTraP2 interpolated the bands from 196 irreducible k-points. The sums over the Fermi surface are at 300 K, without spin–orbit coupling. The plasma frequency is Drude's, unscreened. All electrons are taken to have one mean free path λ, which isn't calculated. Correlations that make electrons heavier are left out.", "These are the figures of the magnetic order that is given, and can change much with that order.", "The remaining notes are on the crystal's structure and ground state.", "r²SCAN puts the magnetic metals Cr, Fe and Co too low in energy beside many of their compounds, so one that has been made can seem unstable, most of all where that element is among its competing phases.", "r²SCAN can give a metal moments that are too large, or that the real one lacks, and can choose the wrong order."], "values": {"plasma_frequency_eV": 5.03, "rms_fermi_velocity_1e5_m_per_s": 5.07, "resistivity_times_mean_free_path_1e-16_ohm_m2": 10.8, "lowest_plasma_frequency_eV": 4.59, "highest_plasma_frequency_eV": 5.23, "resistivity_times_mean_free_path_along_best_axis_1e-16_ohm_m2": 9.91, "resistivity_times_mean_free_path_along_worst_axis_1e-16_ohm_m2": 13.0, "spin_polarisation_of_current_percent": 0}, "structure": {"cell": {"a": 3.87, "c": 6.56}, "sites": [["Cr", "1a", 0, 0, 0], ["Ir", "1c", 0.5, 0.5, 0], ["Ir", "4i", 0, 0.5, 0.2844], ["P", "1d", 0.5, 0.5, 0.5]], "relaxed_in": "r²SCAN", "starting_structure": "a calculated one from the Alexandria database"}, "ground_state": {"method": "r²SCAN", "program": "dft", "energy_above_hull_meV_per_atom": 83, "magnetic_order": "ferromagnetic"}, "notes_on_the_results": {"notes": ["The plasma frequency is 5.23 eV in the ab plane and 4.59 along c, with a root mean square of 5.03.", "The resistivity times λ is 9.91 × 10⁻¹⁶ Ω m² in the ab plane and 13.0 along c, with a harmonic mean of 10.8.", "The mean plasma frequency is 3.55 eV for the majority spin and 3.56 eV for the minority spin, which add in squares. In these sums the two spins have 0.34 and 0.19 states per eV and atom, with root-mean-square velocities of 4.45 and 6.05 × 10⁵ m/s. With one relaxation time, the current's spin polarisation is 0%."]}, "run_times": {"this_property": ["r²SCAN single point with band energies, 3 runs (7 atoms, 968 k-points, spin-polarised): from 10 s (bands at 84 k-points) to 20 s (bands at 320 k-points) on 16 vCPUs (AMD EPYC), summing to 44 s.", "BoltzTraP2, band interpolation and Boltzmann transport, 2 runs (7 atoms, 17 bands): 12 s (84 irreducible k-points) and 18 s (196 irreducible k-points) on 4 vCPUs (AMD EPYC).", "Together these used 14 vCPU-minutes."]}}